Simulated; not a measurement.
{"step": "CHCHCHCHCO* → CCHCHCHCO* + H*", "face": "Rh(111)", "about": "Part of a network of reactions for the thermal atomic layer deposition of Rh on itself. The slab was cut from the crystal at rev-vdW-DF2's lattice (a = 3.811 Å), and is 6.6 Å thick, with its lowest 50% of atoms held. In rev-vdW-DF2's tests of this slab with Cl, CO and an adatom, a finer k-mesh than the energies' moved an energy of adsorption by up to 0.01 eV (0.6%), a wider cell (where the site was the same) by 0.04 eV (2.1%), and more held layers by 0.06 eV (3.0%), where the percentages are of those energies' mean size. The clean slab has no moment in rev-vdW-DF2, but r²SCAN+rVV10 has a magnetic state that is 3 meV an atom lower, which isn't used.", "method": "Plane-wave PAW DFT in our DFT code. rev-vdW-DF2 made the structures and vibrations, from starts that learned potentials proposed, and r²SCAN+rVV10, optB88-vdW and RPBE are single points on those structures. optB88-vdW is close kin to rev-vdW-DF2, so their agreement shows little, and RPBE has no dispersion, so it binds large fragments too weakly. A star marks what is adsorbed. Each fragment is alone in its cell on a clean face, where a film that grows is crowded and rough. Energies are electronic, with no zero-point energy unless they say so. The slab is Rh64, with its lowest 32 atoms held, in a cell of 1.01 nm² by 22.5 Å, with a dipole correction. Its k-mesh is 2×2 shifted for structures and 3×3 shifted for energies, which are extrapolated from a Gaussian smearing of 0.2 eV. Each energy had a search for lower electronic states. rev-vdW-DF2's also tested for a magnet, and the other methods have spin only where it found one. Wavenumbers are with the slab held still, so by the reduced mass the stretch of a bond to one of its atoms is too low, by up to about half where that atom is much the lighter. Reactants and products are each at their lowest found, and apart, from runs that aren't among those timed here. Atoms count as bonded within 1.22 times the sum of their covalent radii plus 0.1 Å, and hollows of different stacking aren't told apart.", "search": "The learned potential PET-MAD began 18 scans and 40 guesses with the bonds half made, and refined the lowest, which it also tried at 24 other places. Another learned potential climbed from 32 copies of the lowest tops. DFT tried 4 of the lowest paths, and a lower one may exist. Moves between sites and conformers are taken to be faster than the step. One calculator jumped between all these structures, which is the likely cause of any warning on its trajectory's energy.", "known_errors": ["Against 15 barriers of small molecules on Ru, Rh, Ir and NiAl, derived from measurements (three are those of functionals that match molecular beams, one of them RPBE), the mean absolute error was 0.41 eV (46% of the mean size) in rev-vdW-DF2, 0.50 (55%) in r²SCAN+rVV10, 0.35 (39%) in optB88-vdW and 0.16 (18%) in RPBE. On average rev-vdW-DF2 put the 7 from the gas 0.56 eV (77%) too low, the 5 splittings on the surface 0.29 eV (31%) too low and the 3 recombinations 0.28 eV (22%) too high. In rev-vdW-DF2, 29 differences between them of over 0.2 eV (0.87 on average) were 58% off, and 86% had the right sign. So rev-vdW-DF2 missed our pass mark (0.2 eV and 25%, with differences under 50% off and 85% right in sign). RPBE met it. Trends between faces are barely tested. No measured case had a halogen, a precursor or a large ligand, or was on Mo or a silicide.", "A random 162 steps were searched again on PET-MAD alone, about three times as hard and from another seed. In rev-vdW-DF2 its top was over 0.1 eV lower (about 14% of a typical barrier) in 24, and that much higher in 11. Only 10 of the lower ones were converged saddles that lead to the products, and those were at most 0.5 eV lower.", "As a test of the program alone, VASP made r²SCAN+rVV10 single points on the same structures for 1099 steps of smaller fragments without spin. Its barriers differed from our DFT code's by a mean 0.004 eV (0.6% of their mean size), and by at most 0.03."], "outcome": "The top is a saddle that was converged on DFT's forces, with a negative curvature along its mode. DFT relaxations from its two sides gave the structures before and after it. Those could stop at 0.05 eV/Å, so either may be a shelf and no true minimum.", "top_above_the_reactants_eV": {"rev-vdW-DF2": 0.6, "r²SCAN+rVV10": 0.59, "optB88-vdW": 0.68, "RPBE": 0.63, "range": "0.09 eV, 14% of their mean size (0.09 eV without RPBE)"}, "reaction_energy_eV": {"rev-vdW-DF2": 0.01, "r²SCAN+rVV10": -0.09, "optB88-vdW": 0.09, "RPBE": 0.07, "range": "0.18 eV, of values near zero (0.18 eV without RPBE)", "signs": "differ"}, "rates": {"about": "By transition-state theory, at kT/h over the highest in free energy of the top and the two sides, with no tunnelling, diffusion or count of equivalent paths. Where two fragments meet, a constant is per site, and is to be multiplied by both coverages. The adsorbate's atoms vibrate harmonically on a rigid slab, with imaginary modes and those under 50 cm⁻¹ raised to that, which understates the entropy of what is loosely bound.", "°C": [200, 300, 400], "forward": {"rev-vdW-DF2_zero_point_change_to_the_top_eV": -0.15, "rev-vdW-DF2_prefactor_over_the_top_at_300_°C_per_s": "1.5e+13", "log10_rate_constant_per_s": {"rev-vdW-DF2": [8.4, 9.3, 9.9], "r²SCAN+rVV10": [8.4, 9.3, 10.0], "optB88-vdW": [7.5, 8.6, 9.3], "RPBE": [8.0, 9.0, 9.7], "range": [0.9, 0.7, 0.7], "range_without_RPBE": [0.9, 0.7, 0.7]}}, "backward": {"rev-vdW-DF2_zero_point_change_to_the_top_eV": -0.04, "rev-vdW-DF2_prefactor_over_the_top_at_300_°C_per_s": "1.4e+13", "log10_rate_constant_per_s": {"rev-vdW-DF2": [7.3, 8.4, 9.1], "r²SCAN+rVV10": [6.2, 7.5, 8.4], "optB88-vdW": [7.2, 8.3, 9.1], "RPBE": [7.5, 8.6, 9.3], "range": [1.3, 1.1, 0.9], "range_without_RPBE": [1.1, 0.9, 0.7]}}}, "in_rev-vdW-DF2": {"apart": {"CHCHCHCHCO*": "C to 2 Rh; C to 1 Rh (×3); C to 3 Rh; O to 1 Rh", "CCHCHCHCO*": "C to 3 Rh (×2); C to 1 Rh (×3); O to 1 Rh", "H*": "H to 3 Rh"}, "along_the_path": {"before": {"eV_against_the_top_on_the_structures_mesh": -0.27, "parting_C1–H2_Å": 1.13, "bonded": "C to 3 Rh; C to 1 Rh (×3); C to 2 Rh; O to 1 Rh"}, "top": {"eV_against_the_top_on_the_structures_mesh": 0.0, "parting_C1–H2_Å": 1.56, "bonded": "C to 3 Rh; H to 1 Rh; C to 1 Rh (×3); C to 2 Rh; O to 1 Rh"}, "after": {"eV_against_the_top_on_the_structures_mesh": -0.59, "parting_C1–H2_Å": 3.21, "bonded": "C to 3 Rh; H to 3 Rh; C to 1 Rh (×3); C to 2 Rh; O to 1 Rh"}}, "at_the_top": {"bonds_to_the_slab_Å": {"C1–Rh(s)": [1.99, 1.99, 2.05], "H2–Rh(s)": [1.64], "C3–Rh(s)": [2.2], "C5–Rh(s)": [2.22], "C7–Rh(s)": [2.24], "C9–Rh(s)": [2.03, 2.12], "O10–Rh(s)": [2.25]}, "own_bonds_Å": {"C1–C3": 1.42, "C3–C5": 1.47, "C5–C7": 1.43, "C7–C9": 1.48, "C9–O10": 1.28}, "bader_charge_e": -0.65, "bader_charges_e": {"C1": -0.31, "C3": -0.04, "C5": -0.05, "C7": -0.07, "C9": 0.6, "O10": -1.0}, "work_function_eV": {"clean": 5.43, "with_it": 4.84}, "d_band_centre_of_the_bonded_atoms_when_clean_eV": -1.77, "largest_move_of_a_slab_atom_Å": 0.28, "wavenumbers_cm-1": "772i 135 181 227 262 292 321 372 373 405 470 526 542 586 745 779 794 881 921 986 1127 1169 1271 1327 1365 1380 1839 3038 3043 3066", "structure_Å": "C1 0.00 0.00 1.29; H2 1.28 -0.75 1.78; C3 -1.13 -0.21 2.13; H4 -1.21 -1.07 2.80; C5 -2.09 0.89 2.30; H6 -2.97 0.65 2.92; C7 -1.77 2.28 2.16; H8 -2.35 3.00 2.74; C9 -0.49 2.74 1.60; O10 0.42 3.48 2.11; Rh(s) -1.39 -0.86 0.04; Rh(s) 1.39 -0.85 0.15; Rh(s) 0.07 1.55 0.04; Rh(s) -2.71 1.53 0.27; Rh(s) -1.34 3.86 0.01; Rh(s) 1.40 3.87 0.12"}}, "run_times": ["a search for a fragment's poses with the learned potential PET-MAD (74 atoms): 436 s on 16 vCPUs (AMD EPYC).", "a search for a step's saddles with the learned potential PET-MAD (74 atoms): 527 s on 16 vCPUs (AMD EPYC).", "rev-vdW-DF2 search for a saddle and its ends in our DFT code, with the learned potential PET-MAD choosing the steps, 2 runs (74 atoms): 333 to 505 s each on 16 vCPUs (AMD EPYC).", "rev-vdW-DF2 relaxation of a slab in our DFT code (64 atoms): 27 s on 16 vCPUs (AMD EPYC).", "rev-vdW-DF2 single point on a slab in our DFT code, with a search for lower electronic states, 3 runs (64 to 74 atoms): 21 to 313 s each on 16 vCPUs (AMD EPYC).", "r²SCAN+rVV10 single point on a slab in our DFT code, with a search for lower electronic states, 2 runs (64 to 74 atoms): 103 to 145 s each on 16 vCPUs (AMD EPYC).", "optB88-vdW single point on a slab in our DFT code, with a search for lower electronic states, 2 runs (64 to 74 atoms): 43 to 46 s each on 16 vCPUs (AMD EPYC).", "RPBE single point on a slab in our DFT code, with a search for lower electronic states, 2 runs (64 to 74 atoms): 26 to 30 s each on 16 vCPUs (AMD EPYC).", "searches for saddles and their ends with a learned potential, and not DFT (74 atoms): 16 s on one shared H100.", "rev-vdW-DF2 force constants of an adsorbate by finite differences in our DFT code, 2 runs (74 atoms): 328 to 370 s each on 16 vCPUs (AMD EPYC)."]}